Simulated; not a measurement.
{"formula": "Ba2Rh3", "space_group": "Cmce", "property": "orbital make-up of the electronic states", "method": {"name": "r²SCAN, with Löwdin's projections of the states", "program": "our DFT code", "known_error": "In our tests on 61 crystals, our DFT code and VASP agreed within 0.05 eV on a centre and 1 point on a share nine times in ten, but another choice of orbitals often changes a share by 10 to 60% of itself, and typically moves a centre by 0.1 eV, or by 0.3 for an early metal's d and 0.7 for a metal's p."}, "notes": ["Our DFT code projects the states on free atoms' orbitals, made orthogonal by Löwdin's method, and our own script averages over energy, so counts and shares are approximate.", "A shell's centre is the mean energy of the middle 80% of its filled states, over all its element's atoms, and its marks are the means around their 10% and 90% points. Its count includes its share of the bonds, so a formally empty shell has one too.", "Energies are from the Fermi level, and states are counted down to −12 eV, or −17 for Ba 5p. A shell may have gaps between its marks, so its centre is a mean and needn't be a level. Weight in a distant band can pull a mark far out, and the centre too.", "Densities of states are of both spins, and are converged to about 5%, except beside narrow peaks and in dips. Those at the Fermi level are averaged over about 0.1 eV, so beside a steep edge they take in its tail.", "The rest of the states lies in shells that aren't named, such as most elements' outer s, or in no orbital, as between the atoms. Most metals' empty p shells aren't projected on, so their neighbours' counts and shares take in part of that weight.", "The empty d shell of Ba is projected on for the shares, and not for the counts.", "The d shell of Ba is wide enough to take in part of the neighbours' states, so its weight at the Fermi level can be too high.", "These states are calculated without spin–orbit coupling, which would split Ba 5p."], "structure": {"cell": {"a": 5.433, "b": 11.072, "c": 8.116}, "sites": [["Ba", "8f", 0, 0.1563, 0.4061], ["Rh", "4a", 0, 0, 0], ["Rh", "8e", 0.25, 0.4223, 0.25]], "relaxed_in": "r²SCAN", "starting_structure": "a calculated one from the Open Quantum Materials Database"}, "values": {"filled_shells": {"Ba 5p": {"electrons_per_atom": 5.9, "centre_eV": -13.39, "lower_mark_eV": -14.0, "upper_mark_eV": -12.8}, "Rh 4d": {"electrons_per_atom": 8.5, "centre_eV": -1.94, "lower_mark_eV": -3.5, "upper_mark_eV": -0.5}}, "states_at_the_fermi_level_per_eV_per_atom": 0.58, "mean_states_per_eV_per_atom_in_ranges_from_the_fermi_level": {"−1.5 to 0 eV": 1.52, "−0.3 to 0 eV": 1.0, "0 to 0.3 eV": 0.63, "0 to 1.5 eV": 0.58}, "shares_at_the_fermi_level_percent": {"Rh 4d": 75, "Ba 5d": 12, "the rest": 13}, "states_at_the_fermi_level_per_eV_per_atom_of_its_element": {"Ba 5d": 0.18, "Rh 4d": 0.73}}, "ground_state": {"method": "r²SCAN", "program": "our DFT code", "energy_above_hull_meV_per_atom": 3, "magnetic_order": "none"}, "notes_on_the_results": {"notes": ["Within 1.5 eV of the Fermi level the density of states, per eV and atom and averaged over about 0.1 eV, is highest (2.09) at −1.45 eV. Within 1.5 eV of the Fermi level it is lowest (0.29) at +0.90 eV."]}, "run_times": {"this_property": ["Our DFT code, r²SCAN single point with density of states, 2 runs (10 atoms, 245 k-points, 1,568-point k-mesh for the density of states): 24 to 36 s each on 16 vCPUs (AMD EPYC).", "Of these, the runs added for the analysis of the shells (methods run: r²SCAN) used 6.4 vCPU-minutes.", "Of these, the runs added for the analysis of the Fermi level (methods run: r²SCAN) used 9.6 vCPU-minutes.", "A calculation may also rest on runs that weren't added for it."]}}